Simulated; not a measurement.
{"formula": "Rb2MnZr3O8", "space_group": "R3m", "property": "refractive index and optical absorption", "method": {"name": "r²SCAN+U by independent particles, moved to HSE06's gap, without excitons, local fields, phonons or spin–orbit coupling", "program": "dft", "known_error": "We have no test on magnets, and in our tests on 54 other crystals with direct gaps over 1.2 eV, it missed the refractive index measured below the gap by 3% on average."}, "notes": ["In a magnet one shift for all transitions is crude, and those within an ion's own shell, which colour many such crystals, are missing.", "The onsets share the error of HSE06's gap. We have no test on such salts of divalent manganese, and in our tests on ten ionic halides without moments, to which it gave 4 to 6 eV, HSE06 was 1.1 to 2.6 eV narrower than the measured band gap.", "The remaining notes are on the crystal's structure and ground state.", "In our tests on oxides of divalent Mn or Ni, the gap in r²SCAN with a U was mostly too narrow, by up to 1.8 eV.", "r²SCAN+U can choose the wrong magnetic order, or give one to a crystal that really has none."], "caution": "Some of these results are doubtful; see the notes after them.", "values": {"refractive_index_at_long_wavelengths": 1.81, "electronic_permittivity": 3.26, "refractive_index_at_589_nm": 1.84, "refractive_index_at_589_nm_by_polarisation": {"across c": 1.89, "along c": 1.74}, "birefringence_at_long_wavelengths": 0.138, "birefringence_at_589_nm": 0.15, "abbe_number": 36, "onset_of_direct_absorption_at_1_per_μm_eV": 4.47, "onset_above_band_gap_eV": 0.33, "onset_of_direct_absorption_at_10_per_μm_eV": 5.65, "direct_absorption_at_589_nm_per_μm": 0, "efficiency_of_an_ideal_solar_cell_0.5_μm_thick_by_direct_absorption_percent": 0.0}, "structure": {"cell": {"a": 6.483, "c": 20.417}, "sites": [["Rb", "3a", 0, 0, 0], ["Rb", "3a", 0, 0, 0.3541], ["Mn", "3a", 0, 0, 0.5206], ["Zr", "9b", 0.1664, 0.8336, 0.8338], ["O", "3a", 0, 0, 0.2193], ["O", "3a", 0, 0, 0.7831], ["O", "9b", 0.1585, 0.8415, 0.1179], ["O", "9b", 0.1781, 0.8219, 0.5541]], "relaxed_in": "r²SCAN+U (U = 1.7 eV on Mn)", "starting_structure": "a calculated one from the Alexandria database"}, "ground_state": {"method": "r²SCAN+U", "program": "dft", "energy_above_hull_meV_per_atom": 58, "magnetic_order": "antiferromagnetic"}, "notes_on_the_results": {"notes": ["Every transition is moved up by 0.93 eV, which makes the least direct gap 4.14 eV, as in HSE06. That is also its band gap.", "The transition across r²SCAN+U's least direct gap is forbidden or nearly so: its Kane energy 2|p|²/m is under 0.01 eV. The first transition at that point whose mean Kane energy is 1 eV or more lies 1.82 eV higher.", "Direct absorption that is under 1 per μm, but can still matter in a thick piece, begins at the least direct gap of 4.14 eV.", "Some polarisation reaches 1 per μm at 4.40 eV, and at 5.07 eV all of them do, a spread of 0.67 eV. By axis, it is first reached at 4.42 eV across c and 5.07 eV along c. In between, the strongest absorption falls back to 1.3 per μm, at 5.03 eV.", "Up to 11 eV, the mean ε₂, smoothed by 0.1 eV, has peaks of 0.23 at 4.7 eV, 3.6 at 7.1 eV and 3.7 at 9.1 eV.", "The order of its spins splits polarisations that the given structure makes alike, so the spread of the onsets is unsure, and the birefringence may owe something to that order."]}, "run_times": {"this_property": ["HSE06 single point with band energies (28 atoms, 15 k-points, bands at 6 k-points, spin-polarised): 2.4 min on 16 vCPUs (Intel Xeon).", "r²SCAN+U single point with independent-particle optics (28 atoms, 100 k-points, 256 bands, k·p interpolation between the k-points, spin-polarised): 5.1 min on 16 vCPUs (Intel Xeon).", "r²SCAN+U single point with independent-particle optics (28 atoms, 100 k-points, 1 k-point for the optics, 88 empty bands, spin-polarised): 92 s on 16 vCPUs (Intel Xeon).", "Together these used 2.4 vCPU-hours."]}}